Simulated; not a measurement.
{"formula": "Ti6Ir7Al16", "space_group": "Fm-3m", "property": "electric field gradients and quadrupole couplings", "method": {"name": "r²SCAN", "program": "dft", "known_error": "These runs use's own PAW data, which differ from the ground state's."}, "notes": ["The gradients are for atoms at rest. Vzz is the tensor's principal value of largest size. A coupling is the size of eQVzz/h, for the isotope's tabulated quadrupole moment Q (Stone, IAEA, INDC(NDS)-0833, 2021). A site's number counts its element's sites in the structure's order.", "Spin–orbit coupling is left out, which can move the gradients at and beside Ir. In our tests it moved some heavy elements' by next to nothing, and Bi's in Bi₂Se₃ by over half."], "caution": "Some of these results are doubtful; see the notes after them.", "values": {"sites": {"Ti": {"Vzz_1e21_V_per_m2": 3.59, "asymmetry": 0.0, "isotope": "49Ti", "quadrupole_coupling_size_MHz": 21.4, "highest_NQR_line_MHz": 4.6}, "Ir1": {"Vzz_1e21_V_per_m2": 0.0}, "Ir2": {"Vzz_1e21_V_per_m2": -5.44, "asymmetry": 0.65, "Vzz_axis": "along ⟨110⟩", "isotope": "191Ir", "quadrupole_coupling_size_MHz": 107, "highest_NQR_line_MHz": 57.4}, "Al1": {"Vzz_1e21_V_per_m2": -0.54, "asymmetry": 0.0, "isotope": "27Al", "quadrupole_coupling_size_MHz": 1.93, "highest_NQR_line_MHz": 0.578}, "Al2": {"Vzz_1e21_V_per_m2": 2.82, "asymmetry": 0.0, "isotope": "27Al", "quadrupole_coupling_size_MHz": 10.0, "highest_NQR_line_MHz": 3.0}}}, "structure": {"cell": {"a": 12.08}, "sites": [["Ti", "24e", 0.3226, 0, 0], ["Ir", "4a", 0, 0, 0], ["Ir", "24d", 0, 0.25, 0.25], ["Al", "32f", 0.1203, 0.1203, 0.1203], ["Al", "32f", 0.3417, 0.3417, 0.3417]], "relaxed_in": "r²SCAN", "starting_structure": "a calculated one from the Materials Project"}, "ground_state": {"method": "r²SCAN", "program": "dft", "energy_above_hull_meV_per_atom": 33, "magnetic_order": "none"}, "notes_on_the_results": {"notes": ["At Ir2, a coarser mesh of k-points changes the gradient by 7%.", "By Löwdin's projections in the DFT code, Ir2's d orbitals hold 8.22 electrons, and dxy + dx²−y² − (dxz + dyz)/2 − dz² is +0.02, with z along the axis of Vzz. These counts move charge from anions to cations, so they compare only between sites with like neighbours, and to about 0.03 electron. A positive imbalance makes Vzz more positive, but uneven p orbitals, which aren't counted, often outweigh it.", "The gradient at Ir2 is less sure than the known error says.", "At Ti, Al1 and Al2, a coarser mesh of k-points may change the gradient by up to a quarter, or by 0.04 × 10²¹ V/m² where it is small."]}, "run_times": {"this_property": ["r²SCAN single point with electric field gradients (29 atoms, 6×6×6 k-mesh): 44 s on 4 vCPUs (Intel Xeon).", "r²SCAN single point with electric field gradients on a coarser k-mesh as a check (29 atoms, 5×5×5 k-mesh): 20 s on 4 vCPUs (Intel Xeon).", "r²SCAN single point (29 atoms, 6×6×6 k-mesh): 11 s on 16 vCPUs (AMD EPYC).", "Together these used 7.2 vCPU-minutes."]}}